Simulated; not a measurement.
{"material": "amorphous Ti₅₉La₄₁ oxide", "family": "optical oxide films and glasses", "design": {"base": "Ti", "second": "La", "second_percent": 41, "third": null, "third_percent": 0, "fourth": null, "fourth_percent": 0}, "nominal_atomic_percent": {"La": 14.67, "O": 64.22, "Ti": 21.11}, "method": "One cell of this glass, which learned potentials quenched from the melt and DFT then relaxed. One cell's values scatter about the glass's. Springs kept the hot anions from pairing. So fast a quench leaves more disorder than a real glass has, and the composition may really crystallise or unmix. VASP then calculated the cells in r²SCAN+rVV10 at one k-point, without spin. A learned potential proposes how the ions follow a strain or a field, and directions in which it slides are pinned. That can leave one cell's modulus a fifth too high. The moduli are Voigt's averages, an upper bound. Neighbours are counted within 1.32 times the cation's usual distance to its three nearest anions, and their means are over the cations. The mean bond length averages each kind of bond's median. The formation energy is from the elements' crystals and molecules, with no correction. The electrons' responses are plain r²SCAN's. The spectrum is of independent electrons on a finer mesh, with the empty bands raised by HSE06's shift. Tauc's line is fitted where α is 30,000 to 200,000 per cm, and no gap is given where it ends well below the cells' lowest transitions. The index is at 633 nm, from ε∞ in a finite field, with that spectrum's dispersion.", "check_against_measurements": {"summary": "Against measurements on dense films and bulk glasses of oxides and oxynitrides, this method's mean error, and its root-mean-square error in a change, were: density 1% low and 5% (45 cases); Young's modulus 18% low and 21% (29 cases); index 1% high and 3% (34 cases); dielectric constant κ 3% low and 37% (76 cases); Tauc gap 13% low and 23% (31 cases, and 1 with no value). Over amorphous materials of all sorts, they were 1% high and 2% for 50 bond lengths, and 1% high and 13% for 53 coordination numbers. No formation energy or thermal conductivity was compared.", "properties": {"density": {"bar": "met", "least_change_taken_as_resolved": "12%"}, "Young's modulus": {"bar": "missed, with an error in a change of 21% (23% among films), against a bar of 11% and 64% for predicting no change", "least_change_taken_as_resolved": "26%"}, "refractive index": {"bar": "missed, with an error in a change of 4.1% among films, against a bar of 3.5% and 19% for predicting no change", "least_change_taken_as_resolved": "7%"}, "dielectric constant κ": {"bar": "missed, with an error in a change of 37% (45% among films), against a bar of 15% and 90% for predicting no change", "least_change_taken_as_resolved": "57%"}, "Tauc gap": {"bar": "missed, with an error in a change of 23%, against a bar of 9% and 39% for predicting no change", "least_change_taken_as_resolved": "26%"}, "mean bond length": {"bar": "missed, with an error in a change of 2.7% among films, against a bar of 2% and 22% for predicting no change", "least_change_taken_as_resolved": "4%"}, "mean coordination number": {"bar": "missed, with an error in a change of 13% (15% among films), against a bar of 10% and 69% for predicting no change", "least_change_taken_as_resolved": "17%"}}}, "known_limit": "In the comparison with measurements, five of nine films with much La or Zr had a calculated κ of 1.6 to 1.8 times the measured one, though two of LaLuO₃ had a third too little. So a rise in κ that comes from adding either may not be real.", "atoms_in_the_cell": {"La": 16, "O": 66, "Ti": 21}, "density_g_per_cm3": 5.086, "youngs_modulus_gpa": 95.606, "mean_coordination": 6.27, "mean_bond_length_angstrom": 2.212, "formation_energy_ev_per_atom": -3.579, "bulk_modulus_gpa": 94.842, "shear_modulus_gpa": 35.888, "failures": [], "structure_from_the_learned_potential": {"cubic_cell_side_angstrom": 11.183, "positions_angstrom": {"La": [[8.916, 2.176, 9.979], [2.788, 6.228, 5.904], [8.947, 9.994, 8.113], [8.389, 10.898, 4.345], [7.716, 6.085, 10.794], [3.034, 5.994, 10.931], [4.964, 8.049, 8.528], [5.324, 2.954, 0.943], [8.405, 3.64, 3.161], [9.618, 3.705, 6.691], [10.597, 8.016, 5.279], [10.594, 11.108, 1.478], [5.55, 8.536, 4.706], [1.845, 8.27, 2.553], [2.98, 10.446, 10.917], [3.307, 2.246, 5.978]], "O": [[9.346, 5.997, 2.453], [10.337, 4.221, 4.583], [5.304, 1.781, 7.951], [2.242, 2.754, 7.99], [3.565, 8.155, 0.78], [8.153, 8.229, 4.021], [7.325, 11.165, 6.61], [4.349, 1.39, 10.517], [2.179, 4.163, 5.065], [6.162, 10.541, 3.663], [4.788, 6.104, 4.627], [9.39, 9.773, 10.642], [9.877, 7.34, 0.395], [1.775, 1.055, 9.758], [4.207, 9.301, 6.6], [1.302, 10.312, 4.261], [7.419, 8.02, 8.91], [5.422, 6.955, 10.747], [4.323, 3.94, 9.704], [2.047, 3.606, 10.904], [6.695, 1.961, 2.692], [10.791, 3.5, 8.772], [1.528, 8.357, 6.554], [5.545, 1.906, 5.245], [1.522, 1.309, 1.666], [0.783, 6.663, 9.953], [8.241, 0.786, 0.685], [3.052, 6.546, 8.228], [0.361, 4.054, 2.195], [3.711, 0.066, 4.714], [10.179, 10.36, 5.79], [8.874, 8.01, 6.733], [6.135, 7.094, 6.602], [5.525, 7.407, 2.561], [9.142, 5.799, 8.699], [6.836, 3.308, 10.312], [5.099, 4.222, 6.794], [0.977, 6.362, 4.237], [10.589, 8.55, 2.896], [5.794, 10.026, 0.396], [11.139, 1.886, 6.428], [6.518, 5.489, 8.708], [0.792, 9.449, 0.382], [7.931, 5.335, 6.227], [8.591, 9.968, 2.058], [10.949, 8.697, 8.712], [7.643, 2.852, 7.861], [2.516, 8.752, 9.34], [4.665, 10.317, 9.056], [8.197, 2.224, 5.294], [4.039, 1.625, 2.625], [3.168, 8.376, 4.495], [6.795, 4.843, 1.611], [6.526, 4.514, 4.104], [2.893, 10.306, 2.09], [10.263, 0.894, 3.649], [1.745, 0.123, 6.85], [1.596, 1.684, 4.338], [10.112, 4.77, 11.045], [7.453, 8.081, 0.93], [0.377, 5.94, 7.469], [4.139, 4.885, 1.854], [10.382, 0.663, 8.694], [7.344, 0.098, 9.586], [10.554, 2.043, 0.432], [1.281, 6.351, 1.33]], "Ti": [[10.713, 5.807, 1.202], [0.241, 0.575, 5.08], [0.78, 4.574, 3.98], [2.934, 2.559, 9.639], [1.471, 7.696, 8.387], [7.871, 6.8, 7.578], [7.708, 10.304, 0.35], [10.812, 8.533, 10.534], [2.583, 0.476, 3.229], [8.859, 8.039, 2.389], [6.902, 1.721, 6.527], [10.873, 5.318, 9.057], [5.948, 3.821, 8.705], [6.124, 5.286, 5.774], [0.873, 2.793, 0.939], [5.482, 5.567, 2.819], [0.784, 1.241, 8.036], [5.445, 1.013, 3.644], [5.58, 0.567, 9.306], [2.69, 9.745, 5.766], [5.454, 8.231, 0.88]]}}, "structure_relaxed_by_dft": {"cubic_cell_side_angstrom": 11.183, "positions_angstrom": {"La": [[8.934, 2.201, 9.976], [2.79, 6.227, 5.915], [8.942, 9.998, 8.102], [8.366, 10.909, 4.332], [7.713, 6.037, 10.787], [3.048, 5.98, 10.922], [4.969, 8.06, 8.525], [5.376, 2.947, 0.943], [8.435, 3.661, 3.167], [9.615, 3.689, 6.697], [10.628, 8.065, 5.28], [10.587, 11.094, 1.48], [5.544, 8.526, 4.698], [1.831, 8.257, 2.555], [3.004, 10.44, 10.952], [3.299, 2.246, 5.986]], "O": [[9.346, 6.013, 2.456], [10.327, 4.272, 4.606], [5.281, 1.789, 7.951], [2.251, 2.742, 8.005], [3.576, 8.128, 0.811], [8.137, 8.263, 4.029], [7.316, 11.163, 6.602], [4.368, 1.37, 10.539], [2.164, 4.164, 5.055], [6.146, 10.532, 3.65], [4.781, 6.085, 4.63], [9.383, 9.787, 10.636], [9.871, 7.339, 0.377], [1.798, 1.037, 9.755], [4.234, 9.313, 6.587], [1.297, 10.31, 4.278], [7.404, 8.051, 8.887], [5.406, 6.927, 10.735], [4.341, 3.927, 9.739], [2.035, 3.599, 10.901], [6.713, 1.957, 2.732], [10.776, 3.512, 8.771], [1.55, 8.368, 6.573], [5.531, 1.912, 5.248], [1.526, 1.307, 1.656], [0.787, 6.651, 9.938], [8.21, 0.822, 0.691], [3.05, 6.55, 8.229], [0.325, 4.035, 2.212], [3.715, 0.074, 4.709], [10.172, 10.393, 5.792], [8.895, 8.01, 6.73], [6.13, 7.099, 6.592], [5.534, 7.374, 2.566], [9.141, 5.835, 8.698], [6.873, 3.366, 10.312], [5.095, 4.211, 6.802], [0.985, 6.386, 4.24], [10.575, 8.569, 2.898], [5.796, 9.992, 0.401], [0.0, 1.893, 6.423], [6.507, 5.505, 8.694], [0.779, 9.45, 0.381], [7.93, 5.334, 6.245], [8.573, 9.968, 2.033], [10.953, 8.694, 8.707], [7.622, 2.857, 7.859], [2.54, 8.748, 9.366], [4.65, 10.323, 9.045], [8.195, 2.204, 5.293], [4.052, 1.599, 2.594], [3.166, 8.382, 4.496], [6.813, 4.826, 1.62], [6.552, 4.525, 4.114], [2.855, 10.297, 2.093], [10.259, 0.893, 3.646], [1.765, 0.108, 6.847], [1.6, 1.685, 4.317], [10.044, 4.742, 11.06], [7.449, 8.019, 0.95], [0.368, 5.93, 7.431], [4.159, 4.841, 1.852], [10.38, 0.676, 8.677], [7.335, 0.098, 9.594], [10.555, 2.026, 0.433], [1.272, 6.313, 1.322]], "Ti": [[10.689, 5.809, 1.181], [0.232, 0.575, 5.075], [0.771, 4.601, 3.98], [2.947, 2.546, 9.657], [1.491, 7.715, 8.401], [7.872, 6.818, 7.57], [7.696, 10.342, 0.327], [10.792, 8.549, 10.527], [2.586, 0.487, 3.226], [8.836, 8.041, 2.402], [6.896, 1.722, 6.52], [10.876, 5.336, 9.019], [5.947, 3.834, 8.706], [6.124, 5.283, 5.784], [0.865, 2.793, 0.949], [5.494, 5.542, 2.824], [0.804, 1.22, 8.035], [5.442, 1.011, 3.642], [5.572, 0.57, 9.294], [2.709, 9.757, 5.76], [5.466, 8.191, 0.875]]}}, "run_times": ["melt and quench on the learned potential PET-MAD-S 1.6 (with VASP's single points, to correct its pressure), 6 runs (98 to 103 atoms): 8,671 to 10,478 s each on 4 vCPUs (AMD EPYC).", "r²SCAN+rVV10 relaxation in VASP, 6 runs (98 to 103 atoms): 688 to 1,503 s each on 16 vCPUs (AMD EPYC, Intel Xeon).", "r²SCAN response to a field in VASP, 4 runs (98 to 103 atoms): 2,038 to 6,709 s each on 16 vCPUs (AMD EPYC).", "r²SCAN+rVV10 force constants in VASP, 4 runs (98 to 103 atoms): 1,049 to 1,714 s each on 16 vCPUs (AMD EPYC).", "r²SCAN+rVV10 elastic constants in VASP, 6 runs (98 to 103 atoms): 1,555 to 5,284 s each on 16 vCPUs (AMD EPYC, Intel Xeon).", "HSE06 levels in VASP, 4 runs (98 to 103 atoms): 459 to 934 s each on 16 vCPUs (AMD EPYC).", "r²SCAN optical spectrum in VASP, 4 runs (98 to 103 atoms): 831 to 1,784 s each on 16 vCPUs (AMD EPYC, Intel Xeon)."]}